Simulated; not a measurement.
{"formula": "LaRhAs2", "space_group": "Cmcm", "property": "electric field gradients and quadrupole couplings", "method": {"name": "r²SCAN", "program": "dft", "known_error": "In our tests on 74 crystals, 83 quadrupole couplings of various elements lay typically 10% from the measured ones, and within 25% four times in five, though small ones can be far off."}, "notes": ["The gradients are for atoms at rest. Vzz is the tensor's principal value of largest size. A coupling is the size of eQVzz/h, for the isotope's tabulated quadrupole moment Q (Stone, IAEA, INDC(NDS)-0833, 2021). A site's number counts its element's sites in the structure's order."], "caution": "Some of these results are doubtful; see the notes after them.", "structure": {"cell": {"a": 4.403, "b": 16.478, "c": 4.6}, "sites": [["La", "4c", 0, 0.1085, 0.25], ["Rh", "4c", 0, 0.3147, 0.25], ["As", "4c", 0, 0.4629, 0.25], ["As", "4c", 0, 0.7473, 0.25]], "relaxed_in": "r²SCAN", "starting_structure": "a calculated one from the Alexandria database"}, "values": {"sites": {"La": {"Vzz_1e21_V_per_m2": 3.22, "asymmetry": 0.02, "isotope": "139La", "quadrupole_coupling_size_MHz": 16.0, "highest_NQR_line_MHz": 3.43}, "Rh": {"Vzz_1e21_V_per_m2": 4.22, "asymmetry": 0.9}, "As1": {"Vzz_1e21_V_per_m2": 21.7, "asymmetry": 0.26, "Vzz_axis": "along c", "isotope": "75As", "quadrupole_coupling_size_MHz": 163, "highest_NQR_line_MHz": 82.6}, "As2": {"Vzz_1e21_V_per_m2": -8.39, "asymmetry": 0.53, "Vzz_axis": "along b", "isotope": "75As", "quadrupole_coupling_size_MHz": 63.1, "highest_NQR_line_MHz": 33.0}}}, "ground_state": {"method": "r²SCAN", "program": "dft", "energy_above_hull_meV_per_atom": 67, "magnetic_order": "none"}, "notes_on_the_results": {"notes": ["By Löwdin's projections, As1's p orbital along the axis of Vzz holds 0.97 electrons, and the two across it 1.30 each on average; As2's p orbital along the axis of Vzz holds 1.27 electrons, and the two across it 1.12 each on average. These counts move charge from anions to cations, so they compare only between sites with like neighbours, and to about 0.03 electron. In our tests such counts followed large changes of a gradient, but not always those of about 10%.", "At La and Rh, a coarser mesh of k-points may change the gradient by up to a quarter, or by 0.04 × 10²¹ V/m² where it is small.", "Where the asymmetry is near 1, Vzz's sign and axis say little.", "The remaining notes are on the crystal's structure and ground state.", "The crystal's relaxation began in space group P2_1/m with 8 atoms in the primitive cell, and ended within 0.03 Å of the higher symmetry of space group Cmcm."]}, "run_times": {"this_property": ["r²SCAN single point with electric field gradients, 2 runs (8 atoms): 24 s (1,152 k-points) and 37 s (2,400 k-points) on 16 vCPUs (AMD EPYC).", "r²SCAN single point (8 atoms, 528 k-points): 15 s on 16 vCPUs (AMD EPYC).", "Together these used 20 vCPU-minutes."]}}